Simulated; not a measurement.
{"property": "core-level binding energies and their shifts (XPS)", "surface": "bare Rh(111)", "species": "acetone (acetone), adsorbed whole. 1 of its C is bonded to 1 Rh of the surface; its O is bonded to 2 Rh of the surface.", "structure_from": "r²SCAN+rVV10 in our DFT code relaxed it, after a search with a learned potential. It's the lowest structure found in which the adsorbate stays whole, and its reactions, which may lead lower, weren't searched for. In that functional it lies at -1.19 eV from the clean slab and the free adsorbate.", "series": ["Core levels after adsorption of acetone on the close-packed faces of bare metals, changing the metal"], "slab": "The slab was cut from the bulk crystal, with 4 atomic layers. The lowest 2 are held at the bulk's places. Here its cell has 64 Rh, 3 C, O and 6 H in all, on 0.99 nm², which makes 1.01 of the added species per nm².", "definition": "A binding energy is the energy that takes one electron out of that atom's core shell, with the other electrons relaxed and the nuclei held, as in the main line of an X-ray photoelectron spectrum (XPS). It counts from the Fermi level. For a shift from a gas, the clean face's work function is added. A shift is this line less the other, so that a positive one is a higher binding energy. Its initial-state part is the change in the depth of the shell's Kohn–Sham level without a hole, and its final-state part is the rest, which is negative where the hole is better screened. Satellites, multiplets and vibrations are left out.", "method": "Plane-wave PAW DFT in VASP 6.6.1, in r²SCAN, RPBE and PBEsol, all on that one structure, with a cutoff of 450 eV, real-space projectors, Gaussian smearing of 0.15 eV, a Γ-centred 3×3 mesh, and the Coulomb kernel cut off across the vacuum. The PAW files are Rh, C, O and H. Each energy is the difference of two self-consistent total energies, with and without the hole (ΔSCF). The hole is spherical and has no spin, and the rest of the core is frozen. The runs have no spin. The electron goes to the Fermi level. Our own classical correction, for a charge and its mirror image with the calculated dipole, takes out the repulsion of the hole's periodic images. Charges are Bader's, from critic2, and count the hole's own. They're only a rough guide to a shift, since a hole makes its atom's basin swell, and the border between two atoms of one element moves easily. So a species' gain of Bader electrons overstates what the hole draws from the slab, most of all where its atom is bonded to the surface. A bond here is a distance within about 0.4 Å of the sum of two covalent radii.", "scale": "The calculation gives only differences, so each functional is made to match one measured line of each element, which no shift depends on: O 1s at 539.9 eV in H2O gas (as given by Ozaki et al., 2016); C 1s at 290.84 eV in CH4 gas (as given by Wang and Chong, 2025); Rh 3d5/2 at 307.2 eV from the Fermi level in rhodium (as given by the X-Ray Data Booklet).", "known_errors": "Our lab check was on faces of metals, clean and with atoms or small molecules. r²SCAN missed 19 measured shifts of the substrate's own top atoms by 0.07 eV on average, or 20% of their mean size (RPBE by 0.06 eV and PBEsol by 0.06 eV), and by 0.1 at most, and had the right sign in 15 of the 15 of 0.2 eV or more. It missed 34 binding energies by 0.20 eV on average, or 0.05% (RPBE by 0.26 eV and PBEsol by 0.27 eV), and by 0.7 at most. In a change of those from one species or surface to another it missed by 0.29 eV, or 23% of the changes' mean size. That met our own marks. On the molecules by which we chose the PAW files, r²SCAN's shifts differed on average from those of all-electron PySCF, whose whole core relaxes, by 0.03 eV for O (2%; 8 molecules; 0.05 eV in the final-state part alone) and 0.05 eV for C (1%; 10 molecules; 0.03 eV in the final-state part alone). No all-electron calculation has tested the frozen core of Rh. In tests on Al, Cu or Ru, a line moved by 0.02 eV on average and 0.07 at most with the holes twice as far apart, at the same coverage (6 holes, in PBEsol); by 0.01 eV on average and 0.02 at most with a finer k-mesh (6 holes, in PBEsol); by 0.04 eV on average and 0.14 at most with a cutoff of 600 eV and exact projectors (6 holes, in r²SCAN). At the top of a tall species the holes' distance moved one by 0.11 eV. No thicker slab of a metal was tested. No shift of a surface species from a free molecule was checked against measurements, and such a one also has the error of the face's vacuum level. The lines are for this coverage, and include the field of the species in the other cells. In three PBEsol tests outside metals, a quarter of the coverage moved a line by 0.14 to 0.37 eV, or 14 to 27% of the species' change to the vacuum level. A line also depends on its structure: bonds 0.02 Å shorter moved one molecule's Hf 4f by 0.22 eV.", "substrate": {"about": "Its own lines are of a hole in a supercell of 64 atoms of the bulk crystal, at the slab's calculated lattice. The scales' crystals have lattices of their own, so even a pure metal's line can differ a little from the one that sets its scale.", "binding_energy_eV": {"Rh 3d5/2": {"r²SCAN": 307.22, "RPBE": 307.22, "PBEsol": 307.22}}, "clean_face's_work_function_eV": {"r²SCAN": 5.14, "RPBE": 4.97, "PBEsol": 5.29}, "work_function_with_the_species_in_r²SCAN_eV": 4.62}, "lines": [{"line": "O 1s", "atom": "O1", "which_is": "O in acetone, bonded to C, and to 2 Rh of the surface", "atoms_like_it_with_itself": 1, "bond_lengths_ang": {"C": [1.39], "surface Rh": [2.14, 2.14]}, "height_over_the_clean_face's_outermost_heavy_atom_ang": 1.7, "binding_energy_eV": {"r²SCAN": 530.41, "RPBE": 530.5, "PBEsol": 530.69}, "shifts": [{"from": "free acetone's O bonded to C", "eV": {"r²SCAN": -2.24, "RPBE": -2.29, "PBEsol": -1.9}, "initial-state_part_in_r²SCAN_eV": 2.14, "final-state_part_in_r²SCAN_eV": -4.38}], "in_r²SCAN": {"bader_charge_without_and_with_the_hole_e": [-0.99, -0.7], "species'_gain_of_bader_electrons_with_the_hole": 0.76, "correction_for_the_hole's_images_already_included_eV": 0.0}}, {"line": "C 1s", "atom": "C2", "which_is": "C in acetone, bonded to O and 2 C, and to Rh of the surface", "atoms_like_it_with_itself": 1, "bond_lengths_ang": {"O": [1.39], "C": [1.51, 1.51], "surface Rh": [2.09]}, "height_over_the_clean_face's_outermost_heavy_atom_ang": 2.0, "binding_energy_eV": {"r²SCAN": 284.79, "RPBE": 284.84, "PBEsol": 284.99}, "shifts": [{"from": "free acetone's C bonded to O and 2 C", "eV": {"r²SCAN": -3.77, "RPBE": -3.69, "PBEsol": -3.42}, "initial-state_part_in_r²SCAN_eV": 0.33, "final-state_part_in_r²SCAN_eV": -4.1}], "in_r²SCAN": {"bader_charge_without_and_with_the_hole_e": [0.47, -0.49], "species'_gain_of_bader_electrons_with_the_hole": 0.88, "correction_for_the_hole's_images_already_included_eV": -0.01}}, {"line": "C 1s", "atom": "C3", "which_is": "C in acetone, bonded to 3 H and C", "atoms_like_it_with_itself": 2, "bond_lengths_ang": {"H": [1.09, 1.1, 1.1], "C": [1.51]}, "height_over_the_clean_face's_outermost_heavy_atom_ang": 2.8, "binding_energy_eV": {"r²SCAN": 283.92, "RPBE": 283.95, "PBEsol": 283.89}, "shifts": [{"from": "free acetone's C bonded to 3 H and C", "eV": {"r²SCAN": -2.08, "RPBE": -2.14, "PBEsol": -1.96}, "initial-state_part_in_r²SCAN_eV": 0.62, "final-state_part_in_r²SCAN_eV": -2.7}], "in_r²SCAN": {"bader_charge_without_and_with_the_hole_e": [-0.02, -1.12], "species'_gain_of_bader_electrons_with_the_hole": 0.54, "correction_for_the_hole's_images_already_included_eV": -0.05}}, {"line": "Rh 3d5/2", "atom": "Rh4", "which_is": "surface Rh bonded to 9 Rh, and to C of the species", "atoms_like_it_with_itself": 1, "bond_lengths_ang": {"Rh": "2.65 to 2.74", "species C": [2.09]}, "height_over_the_clean_face's_outermost_heavy_atom_ang": 0.1, "binding_energy_eV": {"r²SCAN": 306.97, "RPBE": 306.96, "PBEsol": 306.94}, "shifts": [{"from": "the substrate's own line", "eV": {"r²SCAN": -0.25, "RPBE": -0.26, "PBEsol": -0.28}, "initial-state_part_in_r²SCAN_eV": -0.51, "final-state_part_in_r²SCAN_eV": 0.26}], "in_r²SCAN": {"bader_charge_without_and_with_the_hole_e": [0.05, -0.08], "correction_for_the_hole's_images_already_included_eV": 0.0}}, {"line": "Rh 3d5/2", "atom": "Rh5", "which_is": "surface Rh bonded to 9 Rh, and to O of the species", "atoms_like_it_with_itself": 2, "bond_lengths_ang": {"Rh": "2.64 to 2.74", "species O": [2.14]}, "height_over_the_clean_face's_outermost_heavy_atom_ang": 0.1, "binding_energy_eV": {"r²SCAN": 306.98, "RPBE": 306.96, "PBEsol": 306.97}, "shifts": [{"from": "the substrate's own line", "eV": {"r²SCAN": -0.24, "RPBE": -0.26, "PBEsol": -0.24}, "initial-state_part_in_r²SCAN_eV": -0.32, "final-state_part_in_r²SCAN_eV": 0.08}], "in_r²SCAN": {"bader_charge_without_and_with_the_hole_e": [0.14, 0.01], "correction_for_the_hole's_images_already_included_eV": 0.0}}], "agreement_of_the_functionals": {"shifts_whose_sign_they_agree_on": 5, "shifts_whose_sign_they_disagree_on": 0, "their_mean_span": "0.19 eV, or 11% of the shifts' mean size"}, "clean_face's_top_atoms'_binding_energies_in_r²SCAN_eV": ["Rh bonded to 9 Rh, 0.0 Å deep: 306.79", "Rh bonded to 12 Rh, 2.2 Å deep: 307.41"], "structure": {"about": "In Å, with z along the outward normal. The atoms with lines are numbered, and the rest of the species and the slab's nearest atoms follow.", "cell_ang": [[10.714, 0.0, 0.0], [-5.357, 9.279, 0.0], [0.0, 0.0, 21.0]], "atoms": ["O1 0.00 0.00 0.00", "C2 1.16 0.68 0.35", "C3 0.87 1.96 1.09", "Rh4 1.81 1.04 -1.61", "Rh5 -0.94 1.00 -1.64", "C 2.14 -0.21 1.10", "H 3.08 0.31 1.27", "H 1.70 -0.48 2.07", "H 2.33 -1.15 0.56", "H 0.41 1.72 2.06", "H 0.15 2.60 0.55", "H 1.78 2.53 1.27", "Rh 0.39 -1.31 -1.64", "Rh 0.43 3.36 -1.70", "Rh 3.12 -1.31 -1.70", "Rh -2.22 1.78 -3.82", "Rh 4.45 1.02 -1.71", "Rh 3.11 3.34 -1.71", "Rh -3.61 1.02 -1.70", "Rh -0.90 -0.52 -3.87", "Rh -2.30 -1.32 -1.71", "Rh -2.25 3.34 -1.70", "Rh 3.11 1.79 -3.86", "Rh 0.44 1.79 -3.85", "Rh 1.78 -0.52 -3.86", "Rh -3.59 5.66 -1.70"]}, "run_times": ["the ground state of a slab in VASP, in PBEsol and then RPBE and then r²SCAN (74 atoms): 2,699 s on 16 vCPUs (Intel Xeon).", "a core hole of a slab in VASP, in PBEsol and then RPBE and then r²SCAN, 5 runs (74 atoms): 2,255 to 2,892 s each on 16 vCPUs (AMD EPYC, Intel Xeon)."]}